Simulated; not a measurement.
{"formula": "CsK2Ho(PO4)2", "space_group": "P-3m1", "property": "doping limits", "method": {"name": "r²SCAN supercells of the charged native defects, at one k-point, corrected for their size, and set against HSE06's band edges", "program": "VASP 6.6.1, with our DFT code for the band edges and the permittivity, and pydefect 0.10.1 for the correction", "known_error": "Where two crystals' limits differed by 0.75 eV or more, the one with the lower value had reached the higher measured carrier density in 26 of 26 p-type pairs, mostly against three oxides, and 36 of 47 n-type ones, and in wide gaps the limits can be too hopeful by 0.7 eV or more."}, "notes": ["A limit is the Fermi level at which the first of these native defects costs nothing, and says nothing of whether a dopant dissolves or is shallow.", "The remaining notes are on the crystal's structure and ground state.", "Ho is calculated as trivalent, with its 4f electrons held in the core, so their moment and levels are left out. Its PAW file is pslibrary's, regenerated with an added f projector that was set by agreement with VASP.", "The gap in r²SCAN is usually too narrow, but the 4f levels that are left out, above all Pr's and Tb's, can really lie inside a wide gap, and make the real one narrower still."], "caution": "Some of these results are doubtful; see the notes after them.", "values": {"host_band_gap_eV": 6.8, "p_type_limit_above_valence_band_eV": 0.22, "n_type_limit_below_conduction_band_eV": 1.84, "growth_for_these_limits": "the best for each doping", "are_only_lower_bounds": true}, "structure": {"cell": {"a": 5.651, "c": 7.955}, "sites": [["Cs", "1a", 0, 0, 0], ["K", "2d", "1/3", "2/3", 0.254], ["Ho", "1b", 0, 0, 0.5], ["P", "2d", "1/3", "2/3", 0.7313], ["O", "2d", "1/3", "2/3", 0.9214], ["O", "6i", 0.1849, 0.8151, 0.6624]], "relaxed_in": "r²SCAN", "starting_structure": "a measured one from the Crystallography Open Database"}, "ground_state": {"method": "r²SCAN", "program": "our DFT code", "energy_above_hull_meV_per_atom": 0, "magnetic_order_without_4f_moments": "none"}, "notes_on_the_results": {"notes": ["The limits are from vacancies of Cs, K, Ho, P and O; the vacancy of a whole PO₄ ion; interstitial Cs, K, Ho, P and O; the antisites O on Cs, O on K, O on Ho, O on P, Cs on O, K on O, Ho on O, Ho on Cs, Ho on K, P on O, P on Ho, Cs on Ho, K on Ho and Ho on P. Net charges are in brackets, with any spin. With its electrons paired, each is taken at its usual charges, or, if it has none, at growing charges of both signs, up to one that is too great for it, and beyond 4 only as far as its ions' full charges lead. Unpaired electrons are tried where one of those states has a level for them. A listed state needn't be the defect's stable one anywhere in the gap, and at a high charge may include carriers that the host traps beside it. No molecular ion was calculated as an interstitial. The supercell has 56 atoms, and its images lie 9.8 Å apart. There, at one mean-value k-point, away from Γ, VASP relaxed 160 defect structures with PBEsol, and then, with r²SCAN, each defect's best at each charge that it held. A relaxation stops, often at its first step in the second functional, once it is predicted to gain under 4 meV more in the first or 8 meV in the second, and that gain is counted. One that runs out of steps may have up to 50 meV left. The size correction (after Kumagai and Oba) uses a static permittivity of 8.0 to 8.7 by axis.", "Aligned by the mean electrostatic potential, HSE06's valence-band top lies 0.81 eV below r²SCAN's, and its conduction-band bottom 0.18 eV above r²SCAN's, whose gap is 5.81 eV with the supercell's settings. The 4f electrons of Ho are held in the core, so any band edge, level or trapping that they would bring is left out. The chemical potentials are bounded by the crystal's competing phases, calculated in our DFT code with r²SCAN at 0 K, and by O₂ at 1000 K and 1 bar, with free energies from CODATA and the NIST-JANAF tables. Any lower form of its own formula is ignored.", "p-type limit: 0.22 eV, counted from the valence-band top into the gap. With the Fermi level there, Ho on K (2+) and the PO₄ vacancy (3+) cost nothing. This is in the growth that favours p-type doping most, with chemical potentials, counted from the elements at 0 K, of −3.07 eV for Cs, −3.14 eV for K, −9.71 eV for Ho, −5.89 eV for P and −1.10 eV for O, in equilibrium with O₂ gas at 1000 K and 1 bar, solid K₃Ho(PO₄)₂ from the Materials Project and solid CsPO₃ from the Materials Project.", "In that growth, with the Fermi level at the valence-band top, the formation energies, in the order in which the donors would pin it, are −0.44 eV for Ho on K (2+), −0.66 eV for the PO₄ vacancy (3+), −0.37 eV for the O vacancy (2+), 0.16 eV for Ho on Cs (2+), 0.48 eV for K on O (3+), 0.71 eV for Cs on O (3+), 0.74 eV for interstitial Ho (3+), 0.30 eV for interstitial K (+), 0.92 eV for K on O (2+, spin 1/2), 1.17 eV for Cs on O (2+, spin 1/2), 0.97 eV for interstitial Cs (+), 3.07 eV for interstitial P (3+), 1.09 eV for the O vacancy (+, spin 1/2), 2.50 eV for the PO₄ vacancy (2+, spin 1/2), 5.21 eV for P on O (4+, spin 1/2), 5.08 eV for P on O (3+), 3.61 eV for interstitial P (2+, spin 1/2), 5.02 eV for O on P (2+, spin 1/2), 6.20 eV for P on O (2+, spin 1/2), 3.40 eV for O on K (+), 3.49 eV for O on Cs (+), 3.58 eV for K on O (+), 7.91 eV for Ho on O (2+, spin 1/2), 4.08 eV for Ho on Cs (+, spin 1/2), 4.39 eV for Ho on K (+, spin 1/2), 4.47 eV for Cs on O (+), 5.92 eV for O on P (+, spin 1), 8.52 eV for P on O (+) and 12.79 eV for Ho on O (+, spin 1). Where a defect costs more at a greater charge, by these energies it never takes that charge with the Fermi level in the gap. For interstitial Ho (2+), O on Ho (+), Ho on O (3+), Ho on O (5+), P on O (5+) and P on Ho (2+) there is only a rough estimate from PBEsol, by which each would pin the Fermi level later. Ho on K (2+) has 9 O at 2.42 to 2.69 Å and 1 P at 2.80 Å, where K had 7 O at 2.65 to 2.91 Å (of which 1 O is now 3.47 Å away), and lies 0.9 Å off the site.", "n-type limit: 1.84 eV, counted from the conduction-band bottom into the gap. With the Fermi level there, the K vacancy (−) and K on Ho (2−) cost nothing. This is in the growth that favours n-type doping most, with chemical potentials, counted from the elements at 0 K, of −0.78 eV for Cs, −0.85 eV for K, −3.80 eV for Ho, −0.50 eV for P and −4.04 eV for O, in equilibrium with solid K₃Ho(PO₄)₂ from the Materials Project, solid Cs₂P₃ from the Materials Project and solid Ho₂O₃ from the Materials Project.", "In that growth, with the Fermi level at the conduction-band bottom, the formation energies, in the order in which the acceptors would pin it, are −1.84 eV for the K vacancy (−), −3.67 eV for K on Ho (2−), −1.39 eV for the Cs vacancy (−), −2.74 eV for O on Cs (3−), −0.62 eV for P on O (−), −1.46 eV for O on K (3−), −0.39 eV for interstitial O (2−), 0.13 eV for O on Cs (2−, spin 1/2), 0.24 eV for Ho on P (2−), 0.36 eV for P on O (2−, spin 1/2), 0.57 eV for O on K (2−, spin 1/2), 1.44 eV for the P vacancy (5−), 1.30 eV for P on O (3−, spin 1), 1.78 eV for the P vacancy (4−, spin 1/2), 6.98 eV for O on P (3−, spin 1), 9.72 eV for Ho on O (4−, spin 1/2), 2.55 eV for interstitial O (−, spin 1/2), 8.38 eV for Ho on O (3−, spin 1), 3.58 eV for Ho on P (−, spin 1/2), 7.72 eV for Ho on O (2−, spin 3/2), 4.08 eV for O on K (−), 4.43 eV for O on Cs (−), 5.06 eV for K on O (−, spin 1), 10.14 eV for O on P (2−, spin 1/2), 5.88 eV for Cs on O (−), 9.66 eV for Ho on O (−) and 14.10 eV for O on P (−). Where a defect costs more at a greater charge, by these energies it never takes that charge with the Fermi level in the gap. For the Ho vacancy (3−), a lower form of O on K (3−), O on Ho (−), O on Ho (3−), O on Ho (5−), O on P (5−), O on P (7−), O on P (4−), Cs on O (3−), Cs on Ho (2−) and K on O (3−) there is only a rough estimate from PBEsol, by which each would pin the Fermi level later. Around the K vacancy (−), its 7 nearest O (at first 2.65 to 2.91 Å away) move about 0.05 Å outwards.", "HSE06 often falls short in a gap this wide. DD-RSH-CAM, a hybrid whose exact exchange follows the crystal's screening in r²SCAN, puts the band edges 9.3 eV apart, by our DFT code and without spin–orbit coupling. In oxides that is often 0.5 eV or more too wide. With its edges in place of HSE06's, the same defects would give a p-type limit of 1.99 eV and an n-type limit of 2.55 eV. That can't be trusted across so large a difference, but the limits from HSE06 are probably too hopeful.", "Interstitial P (5+), interstitial P (4+), O on Cs (3+), O on Cs (2+), O on K (3+), O on K (2+), O on Ho (3+), O on P (3+), P on O (7+), P on O (6+) and K on Ho (−) are left out, since each doesn't hold that charge here, and takes electrons from the valence band or from distant atoms. Whether a defect holds a charge was tested only in PBEsol or r²SCAN, so a state that is left out might be held with the Fermi level between r²SCAN's band edge and HSE06's. The p-type limit lies beyond r²SCAN's own band edge, so such a state could pin the Fermi level sooner. One of the runs for each of O on P (+, spin 1) and Ho on O (4−, spin 1/2) gave no usable energy, so a cheaper form may have been missed.", "A self-trapped hole in the perfect crystal, which isn't counted here, costs nothing with the Fermi level 1.04 eV above the valence-band top, so by this method it pins the Fermi level there first."]}, "run_times": {"this_property": ["Our DFT code, r²SCAN single point (14 atoms, 48 k-points): 7 s on 4 vCPUs (AMD EPYC).", "Our DFT code, HSE06 single point with band energies (14 atoms, 36 k-points, bands at 1 k-point): 33 s on 16 vCPUs (AMD EPYC).", "Our DFT code, r²SCAN single point with band energies (14 atoms, 100 k-points, bands at 4 k-points): 12 s on 4 vCPUs (AMD EPYC).", "Our DFT code, r²SCAN DFPT Γ-point phonons, permittivity and Born charges with their ground state (14 atoms, 48 k-points): 2.5 min on 16 vCPUs (AMD EPYC).", "pydefect, finite-size charge corrections, 223 runs: 2 to 4 s each on 4 vCPUs, summing to 8.7 min.", "Our DFT code, r²SCAN DFPT permittivity and Born charges with their ground state (14 atoms, 48 k-points): 30 s on 16 vCPUs (AMD EPYC).", "Our DFT code, RPA@r²SCAN dielectric matrix at one q-point with its ground state (14 atoms, 4 k-points, 918 empty bands, 150 eV screening cutoff): 7 s on 16 vCPUs (AMD EPYC).", "Our DFT code, DD-RSH-CAM single point (14 atoms, 36 k-points): 15 s on 16 vCPUs (AMD EPYC).", "Our DFT code, DD-RSH-CAM's screened stand-in single point with band energies (14 atoms, 36 k-points, bands at 1 k-point): 41 s on 16 vCPUs (Intel Xeon).", "Its runs, timed or not, include those on the perfect crystal, and any on an element, but not those behind its hull of competing phases."]}}